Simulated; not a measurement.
{"formula": "RbSmTe2", "space_group": "R-3m", "property": "phonon spectrum", "method": {"name": "harmonic phonons by finite displacements in r²SCAN+rVV10", "program": "Our DFT code for the forces and phonopy 4.13 for the interpolation, with our own scripts for the force constants and sums", "known_error": "In our tests of r²SCAN on insulators without moments, the highest optical frequency at Γ, without any longitudinal shift, was typically 1.3% from the measured one (91 crystals) and the entropy at 298 K 1.2% (62), with nine in ten within about 6 and 4%, but one soft polar mode was 30% too low."}, "notes": ["The force constants are from frozen waves at 8 distinct wavevectors, on a superlattice that is at least 18 Å across.", "The LO–TO splitting is from Born charges and ε∞ found by perturbation theory in our DFT code with r²SCAN.", "The optical frequencies at Γ are without the shift of the longitudinal modes.", "The sums over the modes are given whether or not the crystal survives to each temperature, and leave out anharmonicity and thermal expansion.", "The sums also lack the part of the 4f electrons that are held in the core.", "An instability between the calculated wavevectors could be missed, as could a weak one to a uniform strain.", "The Debye temperature is that of a Debye spectrum with the same mean frequency, and can lie far from the usual one, which rests on the sound waves.", "The dispersion's lines are in the reciprocal axes of the conventional cell, and run from Γ up to the wave that doubles the primitive cell. A point with * is interpolated, which is least sure for the lowest branches, and can make a real mode imaginary. At ζ = 0 the longitudinal modes have their shift for that direction.", "Wavevectors q are in the reciprocal axes of the conventional cell.", "Our tests of these vibrations against measurement had no crystal with a partly filled 4f shell in the core.", "The values leave out spin–orbit coupling.", "The remaining notes are on the crystal's structure and ground state.", "Sm is calculated as trivalent, with its 4f electrons held in the core, so their moment and levels are left out. Its PAW file is pslibrary's, regenerated with an added f projector that was set by agreement with VASP.", "Sm's empty 4f level may really lie below the conduction band, and narrow the gap.", "The gap in r²SCAN+rVV10 is typically 20 to 30% too narrow, by our tests.", "With spin–orbit coupling a gap in r²SCAN+rVV10 is usually too narrow, so it needn't be nearer the real one than the gap without.", "The ground state's values with spin–orbit coupling are our DFT code's without it, plus the changes that VASP finds in r²SCAN, since our DFT code can't add it with our PAW files that hold 4f electrons in the core."], "caution": "The crystal's structure or ground state is in some doubt; see the notes after the results.", "values": {"has_imaginary_modes": false, "highest_frequency_cm-1": 162, "optical_frequencies_at_gamma_cm-1": [68, 68, 94, 94, 99, 105, 105, 118, 147], "highest_longitudinal_frequency_at_gamma_cm-1": 162, "frequencies_at_zone_boundary_cm-1": {"q = (0, 0, 3/2)": [30, 30, 46, 56, 56, 83, 99, 99, 104, 104, 134, 160], "q = (0, 1/2, 1)": [45, 45, 66, 72, 81, 93, 98, 101, 107, 116, 117, 142], "q = (1/2, 0, 1/2)": [56, 57, 59, 75, 78, 82, 99, 105, 106, 114, 121, 142]}, "dispersion_cm-1": {"(ζ, 0, 0)": {"ζ = 0": [0, 0, 0, 68, 68, 94, 94, 99, 105, 118, 147, 156], "ζ = 3/8*": [51, 52, 60, 67, 76, 88, 99, 104, 105, 117, 119, 146], "ζ = 3/4": [30, 33, 51, 70, 82, 93, 94, 105, 107, 115, 130, 141], "ζ = 9/8*": [27, 35, 44, 57, 66, 87, 98, 99, 104, 119, 133, 153], "ζ = 3/2": [45, 45, 66, 72, 81, 93, 98, 101, 107, 116, 117, 142]}, "(ζ, ζ, 0)": {"ζ = 0": [0, 0, 0, 68, 68, 94, 94, 99, 105, 118, 147, 156], "ζ = 1/6*": [35, 51, 62, 67, 73, 85, 97, 101, 114, 117, 127, 144], "ζ = 1/4": [46, 57, 61, 76, 87, 93, 96, 98, 114, 115, 124, 135], "ζ = 1/3*": [54, 64, 65, 72, 86, 90, 98, 102, 112, 115, 128, 128], "ζ = 1/2": [45, 45, 66, 72, 81, 93, 98, 101, 107, 116, 117, 142]}, "(0, 0, ζ)": {"ζ = 0": [0, 0, 0, 68, 68, 94, 94, 105, 105, 114, 118, 162], "ζ = 3/8*": [10, 10, 15, 67, 67, 95, 95, 105, 105, 107, 123, 162], "ζ = 3/4*": [19, 19, 29, 63, 63, 96, 96, 97, 104, 104, 129, 161], "ζ = 9/8*": [26, 26, 41, 59, 59, 88, 98, 98, 104, 104, 133, 161], "ζ = 3/2": [30, 30, 46, 56, 56, 83, 99, 99, 104, 104, 134, 160]}}, "density_of_states": {"bin_width_cm-1": 10, "percent_of_modes": [0, 0, 1, 3, 7, 7, 13, 7, 8, 12, 12, 16, 4, 5, 4, 1, 0]}, "mean_frequency_cm-1": 90, "mean_frequency_by_element_cm-1": {"Rb": 76, "Sm": 95, "Te": 94}, "debye_temperature_of_the_mean_frequency_K": 172, "widest_gap_cm-1": 0, "zero_point_energy_meV_per_atom": 16.7, "vibrational_free_energy_meV_per_atom": {"50 K": 15, "100 K": 7, "200 K": -25, "298 K": -69, "600 K": -249, "1000 K": -548}, "vibrational_entropy_J_per_K_mol_atoms": {"50 K": 9.3, "100 K": 22.2, "200 K": 38.1, "298 K": 47.8, "600 K": 65.1, "1000 K": 77.8}, "isochoric_heat_capacity_J_per_K_mol_atoms": {"50 K": 14.8, "100 K": 21.5, "200 K": 24.0, "298 K": 24.5, "600 K": 24.8, "1000 K": 24.9}, "isochoric_specific_heat_at_298_K_J_per_g_K": 0.2, "mean_on_site_force_constant_N_per_m": {"Rb": 31, "Sm": 92, "Te": 73}, "rms_displacement_along_one_axis_at_298_K_Å": {"Rb": 0.14, "Sm": 0.108, "Te": 0.109}, "rms_displacement_along_one_axis_at_0_K_Å": {"Rb": 0.053, "Sm": 0.039, "Te": 0.041}, "rms_displacement_by_axis_at_298_K_Å": {"Rb": {"c": 0.128, "perpendicular to c": 0.146}, "Sm": {"c": 0.117, "perpendicular to c": 0.103}, "Te": {"c": 0.109, "perpendicular to c": 0.109}}}, "structure": {"cell": {"a": 4.555, "c": 25.334}, "sites": [["Rb", "3a", 0, 0, 0], ["Sm", "3b", 0, 0, 0.5], ["Te", "6c", 0, 0, 0.2352]], "relaxed_in": "r²SCAN+rVV10", "starting_structure": "a calculated one from the Materials Project"}, "ground_state": {"method": "r²SCAN+rVV10", "program": "our DFT code", "energy_above_hull_meV_per_atom": 0, "magnetic_order_without_4f_moments": "none"}, "notes_on_the_results": {"notes": ["The zone's boundary is listed only where a wave doubles the cell. The softest mode there has 56% of its kinetic energy on Te and 44% on Sm, and moves the atoms mostly perpendicular to c. Sm moves furthest.", "The spectrum has no gap wider than 6 cm⁻¹.", "The remaining notes are on the crystal's structure and ground state.", "The ground state's band edges weren't searched for again with spin–orbit coupling, so its gap with that may be too wide."]}, "run_times": {"this_property": ["Our DFT code, r²SCAN+rVV10 single point, 7 runs (4 atoms, 256 k-points): 10 to 30 s each on 4 vCPUs (AMD EPYC), summing to 3.0 min.", "Our DFT code, r²SCAN+rVV10 single point, 27 runs: from 12 s (8 atoms, 128 k-points) to 42 s (16 atoms, 64 k-points) on 16 vCPUs (AMD EPYC), summing to 11 min.", "Our DFT code, r²SCAN DFPT permittivity and Born charges with their ground state (4 atoms, 108 k-points, 864-point k-mesh for the field's response in a reduced basis, 1,176-point k-mesh for the sum of the electric susceptibility): 4.8 min on 4 vCPUs (AMD EPYC).", "phonopy, phonon spectrum and thermal properties from given force constants (4 atoms): 2 s on 4 vCPUs (AMD EPYC).", "phonopy, phonon density of states from given force constants (4 atoms): 2 s on 4 vCPUs (AMD EPYC).", "phonopy, phonon dispersion from given force constants (4 atoms): 1 s on 4 vCPUs (AMD EPYC).", "Together these used 3.5 vCPU-hours."]}}